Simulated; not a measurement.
{"formula": "Ti5Co4Ag", "space_group": "P4/mmm", "property": "optical response and colour of a metal", "method": {"name": "r²SCAN", "program": "dft", "known_error": "In our tests on 21 metals, its reflectance near 633 nm missed the measured one by 4 percentage points in the median, but by 19 to 28 in copper, TiN and AuAl₂, and in an earlier test by 38 in VN."}, "notes": ["The spectrum is that of independent particles, without local fields or spin–orbit coupling. The free electrons' damping isn't calculated, but taken as 0.1 eV. The transitions between bands are smeared by 0.1 eV, and their lifetimes, which would smooth peaks and dips, are left out.", "A reflectance is a flat surface's at normal incidence, and the colour is that of its mirror reflection in daylight. They and ε are means over polarisations. The film is free-standing and has that mean ε, and the sunlight is AM1.5G. The sphere is far smaller than the wavelength, and a value for a range is a mean over photon energy. The dip is the lowest clear local minimum from 390 to 750 nm, and its place is only rough.", "These are the figures of the magnetic order that is given, and can change much with that order. The plasma energy and colour can be far off if the moments are false.", "The lowest plasmon is taken as the first energy at which ε₁ rises through zero with an ε₂ under 2, or under 5 if that zero is sharp. The strongest peak of energy loss can lie far higher. Over 8 eV ε₁ often grazes zero, so the plasmon can be many eV wide, and another zero could have counted. Its energy hasn't been tested against measurement.", "The remaining notes are on the crystal's structure and ground state.", "r²SCAN puts the magnetic metals Cr, Fe and Co too low in energy beside many of their compounds, so one that has been made can seem unstable, most of all where that element is among its competing phases.", "r²SCAN can give a metal moments that are too large, or that the real one lacks, and can choose the wrong order."], "values": {"unscreened_plasma_energy_of_free_electrons_eV": 3.53, "least_unscreened_plasma_energy_over_polarisations_eV": 2.86, "polarisation_of_plasmon_and_onset": "across c", "lowest_plasmon_eV": 14.69, "interband_onset_eV": null, "reflectance_percent": {"450 nm": 51, "550 nm": 46, "633 nm": 46, "650 nm": 47}, "permittivity_at_633_nm": {"ε1": 7.1, "ε2": 17}, "dip_in_reflectance": {"wavelength_nm": 600, "reflectance_percent": 46}, "interband_ε2": {"0.5 eV": 74, "0.75 eV": 36, "1 eV": 20, "1.25 eV": 15, "1.5 eV": 18, "2 eV": 17, "3 eV": 26, "5 eV": 9.3}, "colour_CIELAB": {"L*": 74, "a*": 2, "b*": -5, "C*": 5}, "sunlight_absorbed_by_an_opaque_piece_percent": 47, "daylight_through_a_10_nm_film_percent": 25, "width_of_hyperbolic_range_eV": 0.0, "absorption_of_a_small_sphere_in_water_um2_per_um3": {"400 to 700 nm": 9.6, "700 to 1350 nm": 6.5}, "mean_interband_ε2_from_800_to_2500_nm": 28}, "structure": {"cell": {"a": 2.964, "c": 16.07}, "sites": [["Ti", "1a", 0, 0, 0], ["Ti", "2g", 0, 0, 0.1874], ["Ti", "2g", 0, 0, 0.3748], ["Co", "2h", 0.5, 0.5, 0.0933], ["Co", "2h", 0.5, 0.5, 0.2784], ["Ag", "1d", 0.5, 0.5, 0.5]], "relaxed_in": "r²SCAN", "starting_structure": "a calculated one from the Alexandria database"}, "ground_state": {"method": "r²SCAN", "program": "dft", "energy_above_hull_meV_per_atom": 45, "magnetic_order": "ferromagnetic"}, "notes_on_the_results": {"notes": ["The free electrons' plasma energy is 3.53 eV (3.8 across c and 2.9 along c). The plasmon is given for light polarised across c, where the crystal conducts best. That polarisation's ε₁ first rises through zero at 1.23 eV, but with an ε₂ of 14 that is too damped to count as a plasmon. The lowest zero that is sharp, or has little loss, is the plasmon at 14.69 eV.", "Up to 8 eV, the mean ε₂ of the transitions between bands has a local peak of 26 at 3.0 eV. For light polarised across c, the ε₂ of the transitions between bands is already over 1 at 0.3 eV, the lowest energy that is looked at, so no onset is given. A clear window, in which it stays under 1 just above the plasmon, is looked for only where the plasmon lies under 5 eV.", "Between 0.5 and 5 eV, a small sphere of it in water absorbs with its most prominent peak at 1.21 eV, where its cross-section for each volume is 7.9 μm² per μm³ and ε is −1.2 + 14i for the polarisation that absorbs most. By 5 eV that cross-section has risen further, to 58. The sphere's plasmon needs ε₁ near −3.5 and a small ε₂.", "From 1.12 eV to 1.23 eV, ε₁ is negative for one polarisation and positive for another. But to count as hyperbolic it has to be larger in size than ε₂ in both, and no such range is 0.05 eV wide. Within that stretch it comes nearest at 1.19 eV, where ε is −2.3 + 15i across c and 2.3 + 19i along c."]}, "run_times": {"this_property": ["r²SCAN single point with independent-particle optics (10 atoms, 676 k-points, 338-point k-mesh for the optics, 167 bands, k·p interpolation between the k-points, spin-polarised): 71 s on 16 vCPUs (AMD EPYC)."]}}